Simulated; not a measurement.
{"formula": "LiInSe2", "space_group": "I-42d", "property": "large polarons", "method": {"name": "r²SCAN+rVV10, by Fröhlich's model and Feynman's solution of it, from the band masses, the Born charges and the vibrations at Γ, with the response to a field in r²SCAN", "program": "dft", "known_error": "In our tests on six simple semiconductors and halides, the electrons' coupling lay within 20% of the value that follows from measurements in five (listed by Devreese, arXiv:cond-mat/0004497) and was half of it in CuCl (whose measured phonon we took from memory), and holes, edges of d or f bands and compounds of Pb, Bi or Po weren't tested."}, "notes": ["Spin–orbit coupling is left out. Where an edge is made of the levels of In or Se, other than s levels, it can change that carrier's mass severalfold, and the other values change with the mass.", "Masses are in electron masses, at the polar phonons' energy from each band edge, and α is the Fröhlich coupling. The model leaves out short-range forces, which can trap a carrier whatever its α.", "The remaining notes are on the crystal's structure and ground state.", "The gap in r²SCAN+rVV10 is typically 20 to 30% too narrow, by our tests."], "structure": {"cell": {"a": 5.948, "c": 11.687}, "sites": [["Li", "4a", 0, 0, 0], ["In", "4b", 0, 0, 0.5], ["Se", "8d", 0.241, 0.25, 0.125]], "relaxed_in": "r²SCAN+rVV10", "starting_structure": "a calculated one from the Materials Project"}, "values": {"electron_frohlich_coupling": 0.708, "electron_polaron_binding_meV": 21, "electron_polaron_mass_m_e": 0.28, "hole_frohlich_coupling": 1.22, "hole_polaron_binding_meV": 36, "hole_polaron_mass_m_e": 1.0, "mean_longitudinal_polar_phonon_meV": 29}, "ground_state": {"method": "r²SCAN+rVV10", "program": "dft", "energy_above_hull_meV_per_atom": 0, "magnetic_order": "none"}, "notes_on_the_results": {"notes": ["ε∞ is 5.37 and ε₀ is 8.22, and 1/ε∞ − 1/ε₀, as a mean over directions, is 0.0645. The longitudinal polar modes that screen most lie between 11 and 46 meV. One mean stands for them only roughly.", "Electrons, at Γ: the conductivity mass is 0.25, and α uses ⟨√m⟩² = 0.24. Summed over the polar modes, α is 0.71, and with a mean phonon of 29 meV the length √(ħ/2mω) is 23.3 Å. The polaron is bound by 20.8 meV, and its mass is 0.28.", "Holes, at Γ: the conductivity mass is 0.79, and α uses ⟨√m⟩² = 0.73. Summed over the polar modes, α is 1.22, and with a mean phonon of 29 meV the length √(ħ/2mω) is 13.3 Å. The polaron is bound by 36.4 meV, and its mass is 1.0. By direction and band, the masses run from about 0.26 to 1.0 or more, so one mass stands for them only roughly.", "Each band within 0.12 eV of an edge is calculated out to 0.4 Å⁻¹ from it, and interpolated smoothly between the calculated directions. The conductivity mass is from the carriers' mean squared speed in those bands, by Boltzmann's weights. Their kT is set to two fifths of the phonons' energy, so that a parabolic band's current would be carried at that energy.", "For the coupling and the range of masses, a band is taken as a parabola in each direction, which understates α and the polaron's mass where it flattens further out. Where it doesn't reach the phonons' energy, the parabola is fitted where it comes nearest to that, and is rough. In the coupling, a split-off band counts by its Boltzmann factor at 300 K, or is left out if it's over 0.04 eV away and flat in some direction. A polaron's mass is the conductivity mass times the factor that Feynman's whole solution gives for the ellipsoid that best fits its band."]}, "run_times": {"this_property": ["r²SCAN+rVV10 finite-difference Γ-point phonons with their ground state (8 atoms, 75 k-points): 32 s on 16 vCPUs (AMD EPYC).", "r²SCAN DFPT permittivity and Born charges with their ground state (8 atoms, 75 k-points, further k-points of its own for the field's response): 53 s on 4 vCPUs (AMD EPYC).", "r²SCAN+rVV10 single point with band energies (8 atoms, 75 k-points, bands at 49 k-points): 21 s on 4 vCPUs (AMD EPYC).", "Together these used 13 vCPU-minutes."]}}